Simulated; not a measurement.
{"formula": "EuMnI4", "space_group": "P2/m", "property": "band gap", "method": {"name": "HSE06, without phonons or spin–orbit coupling, but for the values that name the coupling", "program": "our DFT code", "known_error": "In our tests on three rock-salt chalcogenides of divalent europium, HSE06's gap was 1 to 1.5 eV narrower than the measured one, and we have no test on its other compounds."}, "notes": ["Whether the gap is direct is judged in the zone of the magnetic cell, which is twice as large as the crystal's primitive cell and folds its bands.", "With divalent europium this gap depends on the code: VASP's is usually about 0.3 eV narrower than our DFT code's.", "Excitations within a partly filled d shell can absorb light far below this gap.", "That is with the moments along c, and is only an estimate, since a magnet's band edges may be other states in the two methods.", "The remaining notes are on the crystal's structure and ground state.", "r²SCAN can make the volume of a compound of divalent Eu 5% too small.", "r²SCAN puts europium's filled 4f states too high, so the real gap may be much wider than r²SCAN's.", "r²SCAN+U+rVV10 can choose the wrong magnetic order, or give one to a crystal that really has none."], "caution": "The crystal's structure or ground state is in some doubt; see the notes after the results.", "values": {"band_gap_eV": 2.57, "gap_type": "indirect, but nearly direct", "least_direct_gap_eV": 2.59, "band_gap_with_spin_orbit_eV": 2.34, "sizes_of_the_largest_moments_within_atomic_spheres_μB": {"Eu": 6.94, "Mn": 4.66}}, "structure": {"cell": {"a": 6.918, "b": 4.338, "c": 7.695, "beta": 89.35}, "sites": [["Eu", "1a", 0, 0, 0], ["Mn", "1f", 0, 0.5, 0.5], ["I", "2m", 0.2418, 0, 0.6428], ["I", "2n", 0.2625, 0.5, 0.1917]], "relaxed_in": "r²SCAN+U+rVV10 (U = 1.7 eV on Mn)", "starting_structure": "a calculated one, made by putting other elements into a structure from the Materials Project or the Crystallography Open Database and relaxing it with the learned potential PET-OMat"}, "ground_state": {"method": "r²SCAN+U+rVV10", "program": "our DFT code", "energy_above_hull_meV_per_atom": 33, "band_gap_eV": 0.72, "band_gap_with_spin_orbit_eV": 0.49, "magnetic_order": "antiferromagnetic", "kind_of_order_is_decided_in_this_method": false}, "notes_on_the_results": {"notes": ["The gap with spin–orbit coupling is HSE06's, less the 0.23 eV that the coupling takes from the gap in r²SCAN+U+rVV10 on this structure.", "The remaining notes are on the crystal's structure and ground state.", "The magnetic order is undecided, since the lowest states are too close to rank with confidence."]}, "run_times": {"this_property": ["Our DFT code, HSE06 single point with band energies (12 atoms, 18 k-points, bands at 8 k-points, spin-polarised): 46 s on 16 vCPUs (Intel Xeon)."]}}